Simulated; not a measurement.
{"formula": "SrHfN2", "space_group": "R-3m", "property": "point defect", "of": {"defect": "Eu on Sr's site"}, "method": {"name": "r²SCAN supercell at one k-point, searched from several starting structures in PBEsol, relaxed in VASP, given its energies by single points in our DFT code, corrected for its size, and set against HSE06's band edges", "program": "VASP 6.6.1 for the supercells' structures, with our DFT code for their energies, our DFT code for the band edges and the permittivity, and pydefect 0.10.1 for the correction", "known_error": "Levels of a 4f shell weren't checked against measurement, but in r²SCAN Eu's lay 1.1 and 2.9 eV nearer the valence band, in two crystals, than an empirical model of spectra puts them; formation energies were 0.5 eV off for Schottky and Frenkel pairs, nearly all in halides, and a like calculation of neutral oxygen vacancies was 0.8 eV off. All those tests but the oxygen vacancies' had VASP's energies for the supercells, and not our DFT code's. The cells weren't relaxed again in our DFT code, which would usually change the energies only slightly. A capture's relaxation and emission peak are more sensitive to that."}, "notes": ["Charges from +3 to −1 were calculated, in a supercell of 64 atoms whose images lie 9.7 Å apart. There, at one mean-value k-point, away from Γ, VASP relaxed 16 defect structures with PBEsol, and then, with r²SCAN, the best at each charge that the defect held. A relaxation stops, often at its first step in the second functional, once it is predicted to gain under 4 meV more in the first or 8 meV in the second, and that gain is counted. One that runs out of steps may have up to 50 meV left. The size correction (after Kumagai and Oba) uses a static permittivity of 39 to 143 by axis.", "Where Eu has a partly filled d or f shell, its levels are less sure, since r²SCAN misplaces such a shell. Spin–orbit coupling is left out, though it is strong in the f shell of Eu.", "The remaining notes are on the crystal's structure and ground state.", "A real form can lie above another if it is made at high pressure or temperature. DFT can also misrank two forms, as r²SCAN puts rutile above anatase, and hcp Co above bcc."], "caution": "The crystal's structure or ground state is in some doubt; see the notes after the results.", "values": {"host_band_gap_eV": 1.19, "stable_charges": [1, 0], "transition_levels": [{"charges": "+1/0", "above_valence_band_eV": 0.85, "below_conduction_band_eV": 0.34}], "formation_energy_with_fermi_level_at_valence_band_top_eV": {"+2": -0.22, "+1": -0.61, "0": 0.24}, "formation_energy_with_fermi_level_in_mid_gap_eV": -0.01, "growth_for_these_energies": {"favours_the_defect": "most", "chemical_potentials_from_elements_at_0_K_eV": {"Eu": -0.65, "Sr": 0.0}, "in_equilibrium_with": ["solid EuHfN₂ (structure by analogy)"]}, "unpaired_electrons": {"+1": 6, "0": 7}, "capture_of_a_carrier": {"charge_before": 0, "captures": "hole", "zero_phonon_line_eV": 0.85, "relaxation_energy_eV": null, "mean_phonon_energy_meV": null, "huang_rhys_factor": null, "classical_barrier_to_nonradiative_capture_eV": null, "emission_peak_if_radiative_eV": null, "emission_width_at_300_K_eV": null}}, "structure": {"cell": {"a": 3.341, "c": 17.712}, "sites": [["Sr", "3a", 0, 0, 0], ["Hf", "3b", 0, 0, 0.5], ["N", "6c", 0, 0, 0.2328]], "relaxed_in": "r²SCAN", "starting_structure": "a calculated one from the Materials Project"}, "ground_state": {"method": "r²SCAN", "program": "our DFT code", "energy_above_hull_meV_per_atom": 17, "magnetic_order": "none"}, "notes_on_the_results": {"notes": ["Aligned by the mean electrostatic potential, HSE06's valence-band top lies 0.45 eV below r²SCAN's, and its conduction-band bottom 0.09 eV above r²SCAN's, whose gap is 0.65 eV with the supercell's settings. These values leave out spin–orbit coupling, which narrows the ground state's gap by 0.04 eV. Unless it is said below, a deep level stays put while those edges move, so its depth changes by that edge's shift.", "The formation energies and levels are from single points in our DFT code with r²SCAN, at the same k-point, on the structures that VASP relaxed: the perfect cell's and the defect's at charges of +2, +1 and 0. The elements' energies are our DFT code's too, as the chemical potentials are. The structures, the spins, the orbitals that decide which states count and the relaxation that follows a capture are VASP's. So are r²SCAN's own gap and band edges above. Any other structure's energy is VASP's, plus the two codes' difference at the nearest of those charges.", "At a charge of +1, with six unpaired electrons and 93% of the atoms' spin on one Eu, it has 6 N at 2.51 to 2.59 Å, where Sr had 6 N at 2.63 Å. At a charge of 0, with seven unpaired electrons and 95% of the atoms' spin on one Eu, it has 6 N at 2.54 to 2.61 Å, where Sr had 6 N at 2.63 Å.", "At a charge of 0 the defect can capture a hole from the valence-band top, which frees 0.85 eV. The energy that the atoms then give to phonons is uncertain, since before they move the captured carrier may lie partly in a band, so it isn't given, and nor is what follows from it. Any error in HSE06's gap passes into these energies. Transitions within Eu's own d or f shells weren't calculated.", "N₂ is taken as no richer than at 1000 K and 1 bar, and all else is at 0 K. With the Fermi level less than 0.61 eV above the valence-band top its energy is below zero, so it would form until it had pushed the Fermi level back.", "At a charge of +2, where it isn't stable, the last carriers may be the band's own, which only so small a cell holds near the defect. Each charge's spin was set by Hund's rule. Only the nearest neighbours are listed, so longer bonds may be left out.", "The remaining notes are on the crystal's structure and ground state.", "The crystal lies 17 meV per atom above another structure of this formula, one from the Materials Project in space group P4/nmm.", "At its size, the gap in r²SCAN is typically 20 to 40% too narrow, by our tests, and can be under half the real one."]}, "run_times": {"this_property": ["Our DFT code, r²SCAN single point, 5 runs: from 7 s (4 atoms, 196 k-points) to 2.8 min (64 atoms, 1 k-point, spin-polarised, charged cell) on 4 vCPUs (Intel Xeon), summing to 7.0 min.", "Our DFT code, HSE06 single point (4 atoms, 256 k-points): 21 s on 16 vCPUs (AMD EPYC).", "Our DFT code, r²SCAN single point with band energies (4 atoms, 432 k-points, bands at 4 k-points): 10 s on 4 vCPUs (Intel Xeon).", "Our DFT code, r²SCAN DFPT Γ-point phonons, permittivity and Born charges with their ground state (4 atoms, 400 k-points, 1,350-point k-mesh for the density and further k-points of its own for the field's response): 3.5 min on 4 vCPUs (AMD EPYC).", "pydefect, finite-size charge corrections, 20 runs: 2 to 3 s each on 4 vCPUs, summing to 44 s.", "Its runs, timed or not, include those on the perfect crystal, and any on an element, but not those behind its hull of competing phases."]}}